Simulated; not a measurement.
{"material": "amorphous SiO₂/largely crystalline HfO₂ with an oxide layer of 50% Ba and 50% Po", "family": "dipole layers between amorphous silica and largely crystalline hafnia", "design": {"dopant": "Ba", "codopant": "Po", "share": 50}, "added_cations_1e14_per_cm2": {"Ba": 3.63, "Po": 3.63}, "method": "Learned potentials made this structure. NEP89 quenched the two films, and PET-MAD relaxed them, and then, with every mass set to 25 u, melted the middle of the stack at 5000 K, held it at 3200 K for 4.5 ps, cooled it to 1400 K in 9 ps and then to 100 K, and relaxed it. r²SCAN at 500 eV (PAW, Γ point, dipole correction) then relaxed it for up to 12 steps, towards 0.12 eV/Å. Atoms tagged 0 stayed where the potentials put them, and those tagged 2 moved as one body. The undoped stacks' and crystalline oxides' values were calculated beforehand in the DFT code, with the same PAW files. A threshold shift is the vacuum step of a blank, which is the same stack with a layer of HfO₂, less this stack's.", "check_against_measurements": "This method missed its check: for six elements, differences between mean shifts were 0.32 V off, where 0.25 was allowed and predicting no change gives 0.44. That supports a large change's direction, and not its size. The other quantities are unchecked. No measured shift was compared for Ba. No measured shift was compared for Po.", "limits": "There is no silicon channel, gate metal or fixed charge, and the layer was put at the interface by hand. The potentials have no explicit long-range electrostatics. PET-MAD's energies favour large dipoles more than r²SCAN's do, so it probably exaggerates differences between layers. The slab's free faces can set its gap. The melt's height is fixed by an assumed volume for each oxide, which the added thickness mostly repeats.", "note": "This is one small glass. Its step scatters from glass to glass by 0.6 to 1.2 V, depending on the layer, so only the mean of many is a prediction. A state's shares are as the DFT code divides it among the atoms, and another division would give other shares.", "zero_of_the_shifts": "The blank only adds HfO₂ to HfO₂, which should shift nothing, yet its vacuum step lies 0.26 ± 0.05 V from that of the stack with no layer, for an unknown cause. So the zero of these shifts is unsure by about that much, and those from the blank were mostly more negative than the measured ones.", "threshold_shift_of_all_cells_V": {"mean": -1.152, "standard_error": 0.073, "cells": 127, "mean_from_the_stack_with_no_layer": -0.888}, "r2SCAN": {"vacuum_step_hafnia_less_silica_eV": 0.151, "slab_gap_eV": 3.406, "highest_filled_state_shares": {"Si": 0.01, "O": 0.84, "Hf": 0.04, "Po": 0.11, "Ba": 0.0}, "lowest_empty_state_shares": {"Si": 0.01, "O": 0.48, "Hf": 0.03, "Po": 0.42, "Ba": 0.06}, "threshold_shift_V": -1.756, "largest_force_left_eV_per_angstrom": 0.066, "dopants": {"Ba": {"effective_coordination_number": 5.63, "oxygen_bond_angstrom": 2.704, "share_of_its_oxygens_on_Si": 0.61, "share_of_its_oxygens_on_Hf": 0.39}, "Po": {"effective_coordination_number": 4.61, "oxygen_bond_angstrom": 2.151, "share_of_its_oxygens_on_Si": 0.21, "share_of_its_oxygens_on_Hf": 0.74}}, "Si_O_Si_bridges": 42, "oxygens_on_one_Si": 12, "O_O_bonds": 0}, "structure_from_the_learned_potentials": {"cell_angstrom": [10.5, 10.5, 30.0], "elements": "Si Si O O Si O O Si O Si Si Si O O O O Si Si O O O O Si O O O O O Si O Si O O O O O Si O Si O Si O O O O O O O O O Si O Si Si Si Si O Si O O O O O Si Si O O O O O O Si O Hf O Hf O O O O O O O O O Hf O Hf Hf O O O O O O Hf Hf O Hf Hf O O O O O O Hf Hf O Hf Hf Hf O O Hf O Hf O O Hf O Hf O O Hf Hf O Hf O O O O O O Hf O O O O Hf O Hf O O Po O O O O O O O O Ba Ba O O Ba Po O O Po Ba Po", "tags": "01100001000110100010110101011010010101101011100000010111000111101101010122212111112121121221121211112112222111212221222222221211222111221122111111111111111111111111", "positions_angstrom": [[4.136, 7.156, 6.577], [7.638, 1.042, 12.474], [7.654, 2.204, 11.277], [8.192, 3.64, 8.895], [0.783, 10.255, 6.229], [3.46, 0.611, 9.261], [5.888, 6.121, 8.795], [3.815, 7.328, 13.642], [10.328, 5.417, 8.174], [1.398, 2.364, 6.722], [1.23, 7.497, 6.148], [8.119, 8.733, 13.076], [8.865, 1.446, 13.518], [1.045, 3.868, 6.298], [2.873, 2.689, 10.557], [9.166, 0.664, 9.094], [3.33, 0.616, 7.654], [4.938, 7.411, 9.192], [7.051, 8.95, 14.299], [4.761, 0.127, 7.114], [3.219, 4.133, 13.622], [4.763, 1.796, 15.237], [5.347, 4.935, 7.773], [10.07, 5.502, 18.912], [4.253, 4.158, 8.683], [8.098, 10.02, 12.008], [7.31, 9.97, 7.33], [1.436, 7.188, 10.096], [9.063, 6.346, 11.452], [4.71, 5.647, 6.458], [8.452, 3.398, 10.485], [0.608, 2.029, 8.103], [0.932, 1.259, 5.593], [1.052, 0.774, 10.3], [3.703, 7.352, 8.136], [2.687, 5.127, 10.676], [5.804, 9.42, 7.398], [4.923, 4.12, 11.445], [5.922, 2.926, 15.307], [8.168, 1.87, 6.948], [10.44, 1.594, 9.488], [9.794, 10.191, 6.825], [9.602, 8.696, 13.738], [6.242, 0.879, 13.229], [2.88, 0.322, 11.968], [0.265, 6.257, 5.705], [1.03, 7.616, 7.777], [5.348, 8.243, 6.33], [2.071, 10.156, 7.247], [5.714, 8.797, 8.902], [7.937, 3.423, 7.322], [10.016, 2.827, 10.475], [8.584, 0.428, 7.572], [2.694, 1.068, 10.615], [3.796, 3.99, 10.283], [2.726, 6.709, 10.95], [6.418, 3.913, 7.145], [10.377, 4.962, 6.611], [2.784, 7.264, 5.72], [4.198, 7.319, 10.604], [10.343, 6.131, 12.381], [8.389, 4.844, 11.196], [10.036, 2.374, 15.615], [0.256, 6.779, 8.942], [4.677, 4.513, 13.067], [7.984, 7.39, 12.118], [2.973, 2.084, 7.024], [9.478, 7.02, 9.944], [0.846, 8.879, 5.378], [7.609, 9.094, 18.427], [8.918, 4.305, 6.367], [8.752, 1.446, 15.172], [3.591, 0.317, 24.558], [10.211, 7.315, 23.095], [6.077, 2.066, 22.795], [8.651, 5.562, 20.419], [6.074, 5.565, 22.802], [4.833, 7.321, 20.926], [7.386, 0.282, 20.299], [6.149, 10.301, 16.519], [1.299, 7.538, 16.976], [10.174, 8.897, 18.974], [0.826, 9.063, 22.802], [2.358, 3.895, 20.936], [0.823, 5.566, 22.808], [0.846, 7.281, 19.272], [7.572, 7.366, 20.426], [2.298, 2.066, 24.187], [3.629, 8.908, 20.479], [8.839, 3.814, 24.563], [8.8, 2.071, 22.599], [7.434, 2.332, 15.501], [6.171, 7.527, 16.89], [3.553, 2.072, 22.603], [4.279, 0.277, 20.999], [10.21, 3.815, 23.092], [3.564, 2.152, 20.494], [2.075, 5.502, 18.979], [0.964, 3.761, 19.526], [8.642, 1.99, 20.374], [6.076, 9.064, 22.799], [2.258, 7.338, 20.75], [10.014, 3.828, 20.992], [3.551, 9.063, 22.606], [3.589, 3.815, 24.561], [8.797, 5.564, 22.606], [2.297, 5.564, 24.191], [7.64, 8.784, 16.374], [4.671, 5.88, 18.797], [8.754, 9.126, 20.337], [2.296, 9.064, 24.19], [5.211, 10.396, 14.701], [8.839, 0.318, 24.553], [8.838, 7.315, 24.565], [7.546, 9.064, 24.187], [9.082, 7.338, 16.208], [10.214, 0.316, 23.086], [6.398, 3.814, 24.612], [3.548, 5.564, 22.605], [7.548, 2.066, 24.183], [3.588, 7.314, 24.56], [4.964, 0.316, 23.088], [6.4, 0.317, 24.613], [1.148, 3.814, 24.619], [3.462, 5.609, 20.476], [7.546, 5.564, 24.19], [7.36, 2.065, 18.504], [6.203, 0.305, 18.581], [1.151, 0.316, 24.613], [1.148, 7.317, 24.622], [6.398, 7.316, 24.615], [4.846, 6.152, 13.201], [9.82, 2.535, 18.776], [9.872, 0.367, 20.934], [4.96, 3.815, 23.087], [8.8, 9.061, 22.604], [4.791, 3.852, 20.853], [10.046, 7.22, 20.928], [0.826, 2.067, 22.799], [4.96, 7.313, 23.089], [0.172, 5.11, 15.328], [6.183, 7.268, 18.898], [7.536, 3.752, 20.537], [3.326, 9.928, 16.044], [0.232, 7.167, 15.121], [3.064, 6.969, 15.051], [2.562, 7.231, 12.489], [4.375, 8.813, 13.732], [5.872, 3.836, 13.94], [2.383, 8.912, 18.799], [4.779, 1.749, 18.887], [1.954, 1.934, 19.397], [5.68, 3.89, 16.59], [0.846, 3.78, 12.94], [3.187, 4.614, 16.377], [5.014, 9.076, 18.956], [8.869, 0.056, 15.966], [0.815, 9.262, 11.968], [3.394, 8.194, 16.982], [7.395, 5.522, 18.695], [1.079, 3.626, 17.38], [9.669, 3.987, 16.957], [0.741, 0.432, 17.711], [6.13, 3.771, 18.842]]}, "structure_after_r2SCAN": {"cell_angstrom": [10.5, 10.5, 30.0], "elements": "Si Si O O Si O O Si O Si Si Si O O O O Si Si O O O O Si O O O O O Si O Si O O O O O Si O Si O Si O O O O O O O O O Si O Si Si Si Si O Si O O O O O Si Si O O O O O O Si O Hf O Hf O O O O O O O O O Hf O Hf Hf O O O O O O Hf Hf O Hf Hf O O O O O O Hf Hf O Hf Hf Hf O O Hf O Hf O O Hf O Hf O O Hf Hf O Hf O O O O O O Hf O O O O Hf O Hf O O Po O O O O O O O O Ba Ba O O Ba Po O O Po Ba Po", "tags": "01100001000110100010110101011010010101101011100000010111000111101101010122212111112121121221121211112112222111212221222222221211222111221122111111111111111111111111", "positions_angstrom": [[4.136, 7.156, 6.577], [7.586, 0.967, 12.239], [7.603, 2.174, 11.109], [8.192, 3.64, 8.895], [0.783, 10.255, 6.229], [3.46, 0.611, 9.261], [5.888, 6.121, 8.795], [3.923, 7.283, 13.483], [10.328, 5.417, 8.174], [1.398, 2.364, 6.722], [1.23, 7.497, 6.148], [8.065, 8.725, 12.841], [8.865, 1.294, 13.238], [1.045, 3.868, 6.298], [2.814, 2.704, 10.495], [9.166, 0.664, 9.094], [3.33, 0.616, 7.654], [4.938, 7.411, 9.192], [7.017, 8.985, 14.067], [4.761, 0.127, 7.114], [3.33, 4.132, 13.448], [4.801, 1.827, 15.014], [5.347, 4.935, 7.773], [10.169, 5.42, 18.465], [4.253, 4.158, 8.683], [7.973, 9.95, 11.718], [7.31, 9.97, 7.33], [1.423, 7.189, 10.084], [9.05, 6.329, 11.397], [4.71, 5.647, 6.458], [8.463, 3.382, 10.46], [0.608, 2.029, 8.103], [0.932, 1.259, 5.593], [1.064, 0.738, 10.284], [3.703, 7.352, 8.136], [2.674, 5.116, 10.606], [5.804, 9.42, 7.398], [4.978, 4.092, 11.29], [6.019, 2.893, 15.054], [8.168, 1.87, 6.948], [10.45, 1.573, 9.488], [9.794, 10.191, 6.825], [9.548, 8.72, 13.486], [6.191, 0.875, 12.984], [2.913, 0.427, 11.996], [0.265, 6.257, 5.705], [1.03, 7.616, 7.777], [5.348, 8.243, 6.33], [2.071, 10.156, 7.247], [5.714, 8.797, 8.902], [7.937, 3.423, 7.322], [10.029, 2.809, 10.465], [8.584, 0.428, 7.572], [2.695, 1.088, 10.605], [3.774, 3.975, 10.236], [2.713, 6.685, 10.91], [6.418, 3.913, 7.145], [10.377, 4.962, 6.611], [2.784, 7.264, 5.72], [4.171, 7.333, 10.583], [10.341, 6.155, 12.315], [8.415, 4.81, 11.186], [10.105, 2.33, 15.23], [0.256, 6.779, 8.942], [4.787, 4.5, 12.898], [7.902, 7.319, 12.0], [2.973, 2.084, 7.024], [9.458, 7.015, 9.9], [0.846, 8.879, 5.378], [7.611, 9.039, 18.142], [8.918, 4.305, 6.367], [8.82, 1.372, 14.886], [3.75, 0.268, 24.137], [10.37, 7.266, 22.674], [6.236, 2.016, 22.374], [8.78, 5.516, 20.028], [6.233, 5.515, 22.381], [4.959, 7.286, 20.482], [7.464, 0.213, 20.028], [6.17, 10.297, 16.274], [1.345, 7.523, 16.656], [10.206, 8.812, 18.546], [0.984, 9.014, 22.381], [2.493, 3.845, 20.515], [0.982, 5.516, 22.387], [0.941, 7.245, 18.853], [7.68, 7.313, 20.113], [2.457, 2.017, 23.766], [3.701, 8.863, 20.099], [8.998, 3.765, 24.142], [8.959, 2.021, 22.178], [7.506, 2.248, 15.231], [6.15, 7.521, 16.555], [3.712, 2.023, 22.182], [4.516, 0.233, 20.515], [10.369, 3.766, 22.671], [3.67, 2.107, 20.09], [2.182, 5.447, 18.57], [1.082, 3.693, 19.12], [8.734, 1.927, 19.996], [6.234, 9.015, 22.378], [2.379, 7.27, 20.339], [10.168, 3.789, 20.576], [3.71, 9.014, 22.185], [3.748, 3.765, 24.14], [8.956, 5.515, 22.185], [2.456, 5.514, 23.77], [7.649, 8.781, 16.095], [4.806, 5.749, 18.418], [8.848, 9.073, 19.967], [2.455, 9.014, 23.769], [5.197, 10.404, 14.478], [8.998, 0.268, 24.132], [8.997, 7.266, 24.144], [7.705, 9.014, 23.766], [9.057, 7.284, 15.899], [10.373, 0.266, 22.665], [6.557, 3.764, 24.191], [3.707, 5.515, 22.184], [7.706, 2.017, 23.762], [3.747, 7.265, 24.139], [5.122, 0.266, 22.667], [6.559, 0.268, 24.192], [1.307, 3.764, 24.198], [3.567, 5.555, 20.069], [7.704, 5.514, 23.769], [7.429, 1.948, 18.216], [6.209, 0.283, 18.369], [1.31, 0.267, 24.192], [1.307, 7.268, 24.201], [6.556, 7.266, 24.194], [4.966, 6.136, 12.998], [9.894, 2.495, 18.369], [10.003, 0.32, 20.485], [5.119, 3.765, 22.666], [8.959, 9.012, 22.183], [4.934, 3.794, 20.434], [10.18, 7.152, 20.506], [0.985, 2.018, 22.378], [5.119, 7.264, 22.668], [0.248, 5.123, 15.072], [6.286, 7.206, 18.594], [7.684, 3.723, 20.172], [3.371, 9.906, 15.739], [0.24, 7.137, 14.895], [3.262, 6.903, 14.911], [2.568, 7.142, 12.455], [4.412, 8.789, 13.468], [6.013, 3.806, 13.691], [2.416, 8.934, 18.469], [4.835, 1.826, 18.444], [2.031, 1.848, 19.051], [5.838, 3.896, 16.305], [0.911, 3.764, 12.86], [3.327, 4.563, 16.153], [5.001, 8.996, 18.521], [8.945, -0.002, 15.707], [0.936, 9.262, 12.01], [3.531, 8.205, 16.72], [7.499, 5.519, 18.334], [1.18, 3.524, 16.983], [9.767, 3.913, 16.651], [0.828, 0.368, 17.353], [6.247, 3.74, 18.507]]}, "run_times": ["melt and quench of 2 cells with the learned potential PET-MAD, 64 runs (164 atoms): 2,503 to 6,316 s each on 4 vCPUs (AMD EPYC, Intel Xeon).", "r²SCAN relaxation, 127 runs (164 atoms): 469 to 2,619 s each on 16 vCPUs (AMD EPYC, Intel Xeon).", "HSE06 single point, 4 runs (164 atoms): 750 to 1,124 s each on 16 vCPUs (AMD EPYC, Intel Xeon)."]}